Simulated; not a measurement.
{"formula": "Zn3TeS2", "space_group": "Cc", "property": "point defect", "of": {"defect": "Te on Zn's site", "site": ["Zn", "4a", 0.0448, 0.3992, 0.0326]}, "method": {"name": "DD-RSH-CAM supercell at one k-point, with the atoms held where r²SCAN left them after a search in PBEsol, and corrected for its size", "program": "VASP 6.6.1, with our DFT code for the band gap and the permittivities, and pydefect 0.10.1 for the correction"}, "notes": ["Only the nearest neighbours are listed, so longer bonds may be left out.", "The remaining notes are on the crystal's structure and ground state.", "The gap in r²SCAN is typically 20 to 30% too narrow, by our tests."], "caution": "Some of these results are doubtful; see the notes after them.", "values": {"host_band_gap_eV": 3.08, "stable_charges": [2, 1, 0, -1, -2], "transition_levels": [{"charges": "+2/+1", "above_valence_band_eV": 0.72, "below_conduction_band_eV": 2.37}, {"charges": "+1/0", "above_valence_band_eV": 1.27, "below_conduction_band_eV": 1.82}, {"charges": "0/-1", "above_valence_band_eV": 2.03, "below_conduction_band_eV": 1.06}, {"charges": "-1/-2", "above_valence_band_eV": 2.19, "below_conduction_band_eV": 0.89}]}, "structure": {"cell": {"a": 6.892, "b": 11.947, "c": 6.883, "beta": 109.35}, "sites": [["Zn", "4a", 0, 0.0813, 0], ["Zn", "4a", 0.0364, 0.2355, 0.5024], ["Zn", "4a", 0.0448, 0.3992, 0.0326], ["Te", "4a", 0.4021, 0.0859, 0.1348], ["S", "4a", 0.4005, 0.2568, 0.6369], ["S", "4a", 0.4021, 0.4171, 0.1359]], "relaxed_in": "r²SCAN", "starting_structure": "a calculated one from the Alexandria database"}, "ground_state": {"method": "r²SCAN", "program": "our DFT code", "energy_above_hull_meV_per_atom": 42, "magnetic_order": "none"}, "notes_on_the_results": {"notes": ["Charges from +4 to −2 were calculated, in a supercell of 48 atoms whose images lie 10.5 Å apart. There, at one mean-value k-point, away from Γ, VASP relaxed 29 defect structures with PBEsol, and then, with r²SCAN, the best at each charge that the defect held. A relaxation stops, often at its first step in the second functional, once it is predicted to gain under 4 meV more in the first or 8 meV in the second, and that gain is counted. One that runs out of steps may have up to 50 meV left. The size correction (after Kumagai and Oba) uses a static permittivity of 9.6 to 9.7 by axis. Of three sites it is on the one that is lowest at a charge of +4, by 0.27 and 0.45 eV in PBEsol. Its other charges were started only there, and on another site its levels may differ.", "VASP then ran DD-RSH-CAM on five of the defect's structures and on the perfect cell, with the atoms held. Those are the states that were stable in r²SCAN or might become so, and the hybrid hasn't tested any other charge. The valence-band top is the perfect cell's highest level, moved by r²SCAN's step from its k-point to the true top, and the gap of 3.1 eV is DD-RSH-CAM's by our DFT code. These values leave out spin–orbit coupling, which narrows the ground state's gap by 0.10 eV. DD-RSH-CAM's share of exact exchange falls from 100% at short range to 16% at long range, which is the inverse of the crystal's electronic permittivity, and is half way between at 0.4 Å.", "As the Fermi level rises through the gap, the defect's charge goes from +2 to +1, then 0, then −1, then −2. (+2/+1) lies 0.72 eV above the valence-band top and 2.37 eV below the conduction-band bottom. (+1/0) lies 1.27 eV above the valence-band top and 1.82 eV below the conduction-band bottom. (0/−1) lies 2.03 eV above the valence-band top and 1.06 eV below the conduction-band bottom. (−1/−2) lies 2.19 eV above the valence-band top and 0.89 eV below the conduction-band bottom.", "Counting from the valence-band top, the study from r²SCAN's energies, in HSE06's gap of 2.6 eV, has (+2/+1) at 0.48 eV; (+1/0) at 1.05 eV; (0/−1) at 1.66 eV; (−1/−2) at 1.92 eV. That puts (+2/+1) 2.10 eV, (+1/0) 1.53 eV, (0/−1) 0.92 eV and (−1/−2) 0.66 eV below HSE06's conduction-band bottom.", "At a charge of +2, it has 2 S at 2.62 to 2.64 Å and 2 Te at 2.82 Å, where Zn had 2 S at 2.34 Å and 2 Te at 2.59 to 2.63 Å. At a charge of +1, with one unpaired electron and 85% of the atoms' spin on two Te, it has 2 S at 2.61 Å and 2 Te at 2.82 to 3.20 Å, where Zn had 2 S at 2.34 Å and 2 Te at 2.59 to 2.63 Å, and lies 0.6 Å off the site. At a charge of 0, it has 1 S at 2.64 Å, 1 Zn at 2.81 Å and 2 Te at 2.83 Å, where Zn had 2 S at 2.34 Å and 2 Te at 2.59 to 2.63 Å (of which 1 S is now 3.38 Å away), and lies 1.0 Å off the site, and one S atom has moved 0.8 Å away from the defect's site. At a charge of −1, with one unpaired electron and 72% of the atoms' spin on two Te, it has 1 S at 2.45 Å, 1 Zn at 2.64 Å and 2 Te at 3.07 to 3.27 Å, where Zn had 2 S at 2.34 Å and 2 Te at 2.59 to 2.63 Å (of which 1 S is now 3.49 Å away), and lies 1.4 Å off the site, and one S atom has moved 1.3 Å away from the defect's site. At a charge of −2, it has 1 S at 2.44 Å, 2 Zn at 2.59 to 2.62 Å and 1 Te at 3.19 Å, where Zn had 2 S at 2.34 Å and 2 Te at 2.59 to 2.63 Å (of which 1 Te is now 3.67 Å away and 1 S is now 3.63 Å away), and lies 1.8 Å off the site, and one S atom has moved 1.7 Å away from the defect's site.", "The charge −1 is stable by only 0.08 eV, which is within this method's error, so it may not be stable at all."], "on_the_method": {"known_error": "This sort of defect wasn't checked systematically, but donors' levels deeper than 0.1 eV were 0.4 eV from measured ones on average, and anion vacancies' 0.2 eV."}}, "run_times": {"this_property": ["Our DFT code, r²SCAN DFPT permittivity and Born charges with their ground state (12 atoms, 4×4×4 k-mesh, further k-points of its own for the field's response): 1.8 min on 16 vCPUs (AMD EPYC).", "Our DFT code, RPA@r²SCAN dielectric matrix at one q-point with its ground state (12 atoms, 3 k-points, 1,115 empty bands, 150 eV screening cutoff): 22 s on 16 vCPUs (AMD EPYC).", "Our DFT code, DD-RSH-CAM single point (12 atoms, 36 k-points): 52 s on 16 vCPUs (AMD EPYC).", "Our DFT code, r²SCAN single point (12 atoms, 36 k-points): 11 s on 4 vCPUs (Intel Xeon 6975P-C).", "Our DFT code, HSE06 single point (12 atoms, 36 k-points): 83 s on 16 vCPUs (Intel Xeon).", "Our DFT code, r²SCAN single point with band energies (12 atoms, 80 k-points, bands at 4 k-points): 13 s on 4 vCPUs (Intel Xeon 6975P-C).", "Our DFT code, r²SCAN DFPT Γ-point phonons, permittivity and Born charges with their ground state (12 atoms, 4×4×4 k-mesh, further k-points of its own for the field's response): 1.8 min on 16 vCPUs (AMD EPYC).", "pydefect, finite-size charge corrections, 31 runs: 1 to 3 s each on 4 vCPUs, summing to 69 s.", "Its runs, timed or not, include those on the perfect crystal, and the semilocal search for the defect's structures."]}}